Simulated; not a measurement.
{"fragment": "SiH3SiHSiH3", "formula": "Si3H7", "covered_by": "PF3*, 3 in the cell, or 2.9 a nm²", "face": "δ-Ni₂Si(100)", "about": "Part of a network of reactions for the thermal atomic layer deposition of Ni2Si on itself. The slab was cut from the crystal at rev-vdW-DF2's lattice (a = 5.016, b = 3.715, c = 7.040 Å), and is 6.9 Å thick, with its lowest 44% of atoms held and Ni outermost. In rev-vdW-DF2 it had the lowest surface energy, by only 1 to 3%, of 57 endings of 9 low-index faces that aren't polar, each in its smallest cell, at chemical potentials midway between those of the film's equilibria with its two neighbouring solids. In rev-vdW-DF2's tests of this slab with Cl, CO and an adatom, a finer k-mesh than the energies' moved an energy of adsorption by up to 0.007 eV (0.5%), a wider cell (where the site was the same) by 0.009 eV (0.7%), and more held layers by 0.07 eV (5.0%), where the percentages are of those energies' mean size. The film is taken to be this form of the crystal, though it may grow in another, or be amorphous.", "method": "Plane-wave PAW DFT in our DFT code. rev-vdW-DF2 made the structures and vibrations, from starts that learned potentials proposed, and r²SCAN+rVV10, optB88-vdW and RPBE are single points on those structures. optB88-vdW is close kin to rev-vdW-DF2, so their agreement shows little. RPBE has no dispersion, so it binds large fragments too weakly, to the slab and to each other. A star marks what is adsorbed. Energies are electronic, with no zero-point energy unless they say so. PET-MAD ran with D3 dispersion. The slab is Ni48Si24, with its lowest 32 atoms held, in a cell of 1.05 nm² by 25 Å, with a dipole correction. Its k-mesh is 2×2 shifted for structures and 3×3 for energies, which are extrapolated from a Gaussian smearing of 0.2 eV. Each energy had a search for lower electronic states. rev-vdW-DF2's also tested for a magnet, and the other methods have spin only where it found one. In a bond or a structure the slab's atoms are marked (s) and the layer's (l), and z is from the slab's highest atom under the layer alone. Atoms count as bonded within 1.22 times the sum of their covalent radii plus 0.1 Å, and hollows of different stacking aren't told apart. Wavenumbers are with the slab held still, so by the reduced mass the stretch of a bond to one of its atoms is too low, by up to about half where that atom is much the lighter. The layer is held still too, so the stretch of a heavy atom's bond to one of its light atoms can be several times too low. The layer's copies are spectators, and whatever the equation names is added to them. Every structure has that same count, which stay whole on the slab but are arranged anew, and its energy is taken against the layer alone, as its own search arranged it, which needn't be the lowest way. What is added can squeeze the spectators into the rest of a small cell, which can cost more than on a wide face at this coverage. Only a metal atom that is added, bare or in a complex, may bond to spectators, and not if one of its ligands is their like. Any other bond to one counts as another species, and so as another step. Whether such a layer would form, or last at a process's temperature, isn't tested here.", "the_layer_alone_in_rev-vdW-DF2": {"copies_by_their_bonds": {"P to 1 Ni": 3}}, "known_errors": ["Against 9 binding energies of H, O and small molecules on Ru, Rh and Ir, derived from measurements, the mean absolute error was 0.33 eV (29% of the mean size) in rev-vdW-DF2, 0.49 (43%) in r²SCAN+rVV10, 0.33 (29%) in optB88-vdW and 0.29 (25%) in RPBE. In rev-vdW-DF2, all of them were too strong. RPBE's error is mostly that of NH₃ and two alkanes, which it binds too weakly or not at all. In rev-vdW-DF2, 7 differences between them of over 0.2 eV (0.61 on average) were 25% off, and 100% had the right sign. So rev-vdW-DF2 missed our pass mark (0.2 eV and 25%, with differences under 50% off and 85% right in sign). Trends between faces are barely tested. No measured case had a halogen, a precursor or a large ligand, or was on Mo or a compound.", "That check is of clean faces. Among spectators only two values were checked, water's binding among O on Ru and CO's barrier to burning among O on Rh (with 0.44 of a layer, against the measured 0.5), and the mean absolute error was 0.18 eV (20% of the mean size) in rev-vdW-DF2, 0.33 (37%) in r²SCAN+rVV10, 0.18 (21%) in optB88-vdW and 0.27 (30%) in RPBE. These are too few for a pass.", "A lower arrangement may exist. A fragment that is no step's reactant has seldom had such a start.", "Of 161 random states and tops on covered faces, a search twice as long from another seed found one lower by over 0.1 eV for 29 (18%), by 1.12 eV at most, and only a higher one for 25. It found one for 1 of the 2 that had none.", "In 14 random cases with no spin in the narrower cells, VASP's r²SCAN+rVV10 gave the saddles' heights over their two ends within 0.008 eV of this program's on average (1.0% of their mean size), and 0.04 eV at worst."], "search": "The learned potential PET-MAD relaxed 64 starts, and then 32 changes to the lowest. One more had DFT's state on the clean face, held while the spectators settled. Some were set aside, as it broke up (7 starts); a spectator broke up (3 starts). Another learned potential relaxed the lowest again. DFT relaxed 6 of the proposed structures.", "reaction": "3 SiH4(g) → SiH3SiHSiH3* + 2.5 H2(g)", "its_energy_eV": {"clean": {"rev-vdW-DF2": -3.85, "r²SCAN+rVV10": -4.4, "optB88-vdW": -3.27, "RPBE": -2.5}}, "in_rev-vdW-DF2": {"bonded": "Si to 3 Ni; H to 1 Ni (×4); Si to 3 Ni and 3 Si; Si to 2 Ni", "bonded_on_the_clean_face": "Si to 3 Ni; H to 1 Ni (×4); Si to 3 Ni and 3 Si; Si to 2 Ni", "bonds_to_the_slab_Å": {"Si1–Ni(s)": [2.34, 2.35, 2.81], "H2–Ni(s)": [1.54], "H3–Ni(s)": [1.54], "Si5–Ni(s)": [2.26, 2.33, 2.46], "Si5–Si(s)": [2.67, 2.69, 2.88], "H6–Ni(s)": [1.62], "Si7–Ni(s)": [2.28, 2.31], "H8–Ni(s)": [1.59]}, "own_bonds_Å": {"Si1–H2": 1.73, "Si1–H3": 1.75, "Si1–H4": 1.51, "Si1–Si5": 2.43, "Si5–H6": 1.67, "Si5–Si7": 2.91, "Si7–H8": 1.69, "Si7–H9": 1.49, "Si7–H10": 1.49}, "bader_charge_e": 0.5, "bader_charges_e": {"Si1": 1.54, "Si5": 0.59, "Si7": 1.9}, "work_function_eV": {"the_layer_alone": 5.45, "with_it": 5.2}, "wavenumbers_cm-1": "164 168 176 192 209 214 280 301 314 350 380 396 482 553 611 622 628 690 944 977 993 1084 1172 1490 1573 1721 1750 2055 2180 2206", "to_the_nearest_spectators_Å": ["H2–F(l) 2.40", "H3–F(l) 2.65", "H9–P(l) 2.92"], "structure_Å": "Si1 0.00 0.00 1.26; H2 1.60 -0.59 1.49; H3 -0.42 1.68 1.52; H4 -0.09 -0.08 2.76; Si5 -1.60 -1.68 0.55; H6 -1.25 -3.22 1.09; Si7 -4.22 -2.17 1.71; H8 -5.57 -3.17 1.58; H9 -3.31 -3.06 2.47; H10 -4.68 -1.15 2.69; Ni(s) 0.05 0.06 -1.55; Ni(s) 1.91 -0.49 -0.02; Ni(s) -0.56 1.89 0.01; Ni(s) -1.68 -1.73 -1.90; Si(s) -3.29 -3.49 -0.93; Si(s) 0.62 -2.18 -0.88; Si(s) -2.24 0.53 -0.82; Ni(s) -1.04 -3.71 -0.45; Ni(s) -3.64 -1.25 -0.33; Ni(s) -5.44 -3.04 0.00; F(l) 3.52 0.20 2.71; F(l) 0.64 3.66 2.92; P(l) -2.65 -5.88 2.08"}, "doubts": ["Some of these results are doubtful; see the notes after them."], "notes_on_the_results": {"doubts": ["SiH3SiHSiH3* on the clean face is 0.74 eV higher in rev-vdW-DF2 in the lowest pose found with no bond past the usual limit.", "In rev-vdW-DF2 1 of 7 starts of SiH3SiHSiH3* on the clean face didn't stay as they were. The lowest of those became 2 SiH3* + SiH*, 0.01 eV above the given state, which may be short-lived."]}, "run_times": ["a search for a fragment's layers with the learned potential PET-MAD (120 atoms): 4,139 s on 16 vCPUs (AMD EPYC).", "anneals by molecular dynamics, and relaxations with a learned potential, and not DFT (84 atoms): 119 s on one shared H100.", "relaxations with a learned potential, and not DFT, 2 runs (84 to 94 atoms): 1 s each on one shared H100.", "rev-vdW-DF2 relaxation of a slab in our DFT code, 11 runs (84 to 94 atoms): 63 to 488 s each on 16 vCPUs (AMD EPYC, Intel Xeon).", "rev-vdW-DF2 single point on a slab in our DFT code, with a search for lower electronic states, 4 runs (84 to 94 atoms): 224 to 655 s each on 16 vCPUs (AMD EPYC, Intel Xeon).", "a search for a fragment's poses with the learned potential PET-MAD (82 atoms): 769 s on 16 vCPUs (AMD EPYC).", "a search for a fragment's poses among spectators with the learned potential PET-MAD (94 atoms): 623 s on 16 vCPUs (AMD EPYC).", "a search for spectators' places around a held fragment with the learned potential PET-MAD (94 atoms): 198 s on 16 vCPUs (AMD EPYC).", "r²SCAN+rVV10 single point on a slab in our DFT code, with a search for lower electronic states, 2 runs (84 to 94 atoms): 157 to 466 s each on 16 vCPUs (AMD EPYC, Intel Xeon).", "optB88-vdW single point on a slab in our DFT code, with a search for lower electronic states, 2 runs (84 to 94 atoms): 59 to 151 s each on 16 vCPUs (AMD EPYC, Intel Xeon).", "RPBE single point on a slab in our DFT code, with a search for lower electronic states, 2 runs (84 to 94 atoms): 37 to 43 s each on 16 vCPUs (AMD EPYC).", "rev-vdW-DF2 force constants of an adsorbate by finite differences in our DFT code, 2 runs (94 atoms): 346 to 399 s each on 16 vCPUs (AMD EPYC)."]}